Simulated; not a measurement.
{"formula": "Na3YbCl6", "space_group": "R3", "property": "orbital make-up of the electronic states", "method": {"name": "r²SCAN+rVV10, with Löwdin's projections of the states", "program": "our DFT code", "known_error": "In our tests on 61 crystals, our DFT code and VASP agreed within 0.05 eV on a centre and 1 point on a share nine times in ten, but another choice of orbitals often changes a share by 10 to 60% of itself, and typically moves a centre by 0.1 eV, or by 0.3 for an early metal's d and 0.7 for a metal's p."}, "notes": ["Our DFT code projects the states on free atoms' orbitals, made orthogonal by Löwdin's method, and our own script averages over energy, so counts and shares are approximate.", "A shell's centre is the mean energy of the middle 80% of its filled states, over all its element's atoms, and its marks are the means around their 10% and 90% points. Its count includes its share of the bonds, so a formally empty shell has one too.", "Energies are from the valence-band top, and states are counted down to −12 eV, or −17 for Yb 5d and Cl 3p. A shell may have gaps between its marks, so its centre is a mean and needn't be a level. Weight in a distant band can pull a mark far out, and the centre too.", "The shares of the highest filled and the lowest empty state are means over any states that are degenerate with them. Those within 0.3 eV can differ, since a flatter band nearby can outweigh that state.", "The rest of the states lies in shells that aren't named, such as most elements' outer s, or in no orbital, as between the atoms. Most metals' empty p shells aren't projected on, so their neighbours' counts and shares take in part of that weight.", "The d shell of Yb is wide enough to take in part of the neighbours' states, so its weight in the filled states can be too high.", "These states are calculated without spin–orbit coupling, which would split Yb 4f.", "The remaining notes are on the crystal's structure and ground state.", "r²SCAN binds trivalent Yb too weakly, by about 0.6 eV for each Yb atom beyond its usual error, and divalent YbCl₂ by 0.4, in our tests against measurement. It also puts Yb's filled 4f levels too high, which narrows the gap of a compound of divalent Yb or closes it.", "Beside the open 4f shell of trivalent Ce, Eu or Yb, the gap in r²SCAN+rVV10 usually opens at the 4f levels, and was 4 to 8 times too narrow in our tests on five oxides.", "With spin–orbit coupling a gap in r²SCAN+rVV10 is usually too narrow, so it needn't be nearer the real one than the gap without.", "r²SCAN+rVV10 can choose the wrong magnetic order, or give one to a crystal that really has none."], "caution": "The crystal's structure or ground state is in some doubt; see the notes after the results.", "values": {"filled_shells": {"Yb 5d": {"electrons_per_atom": 1.9, "centre_eV": null, "lower_mark_eV": null, "upper_mark_eV": -1.1}, "Yb 4f": {"electrons_per_atom": 13.1, "centre_eV": -1.39, "lower_mark_eV": -2.2, "upper_mark_eV": -0.4}, "Cl 3p": {"electrons_per_atom": 5.6, "centre_eV": -1.07, "lower_mark_eV": -2.1, "upper_mark_eV": -0.2}}, "shares_within_0.3_eV_of_the_valence_band_top_percent": {"Cl 3p": 84, "Yb 4f": 15, "the rest": 1}, "shares_within_0.3_eV_of_the_conduction_band_bottom_percent": {"Yb 4f": 86, "Cl 3p": 13, "the rest": 1}, "shares_of_the_highest_filled_state_percent": {"Cl 3p": 74, "Yb 4f": 25, "the rest": 1}, "shares_of_the_lowest_empty_state_percent": {"Yb 4f": 88, "Cl 3p": 11, "the rest": 1}}, "structure": {"cell": {"a": 6.881, "c": 18.278}, "sites": [["Na", "3a", 0, 0, 0], ["Na", "3a", 0, 0, 0.1988], ["Na", "3a", 0, 0, 0.4925], ["Yb", "3a", 0, 0, 0.6915], ["Cl", "9b", 0.0325, 0.3361, 0.7657], ["Cl", "9b", 0.0385, 0.6735, 0.2698]], "relaxed_in": "r²SCAN+rVV10", "starting_structure": "a guess, made by putting other elements into another crystal's structure, and relaxing or resizing it with learned potentials"}, "ground_state": {"method": "r²SCAN+rVV10", "program": "our DFT code", "energy_above_hull_meV_per_atom": 0, "magnetic_order": "antiferromagnetic", "kind_of_order_is_decided_in_this_method": false}, "notes_on_the_results": {"notes": ["Part of Yb 5d lies far down, among the s bands, which pull its lower mark down to −13.3 eV, and can pull its centre too, which comes out at −4.51 eV, so neither is given as a value.", "The remaining notes are on the crystal's structure and ground state.", "The magnetic order is undecided, since the lowest states are too close to rank with confidence.", "The gap depends on the order: in r²SCAN+rVV10 and on the same k-points, another state, with a net moment of 1.0 μB per formula unit, has a gap that is 0.08 eV narrower."]}, "run_times": {"this_property": ["Our DFT code, r²SCAN+rVV10 single point with density of states (20 atoms, 5×5×5 k-mesh, 10×10×10 k-mesh for the density of states, spin-polarised): 4.1 min on 16 vCPUs (Intel Xeon)."]}}